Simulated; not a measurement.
{"material": "amorphous Zr₀.₆Sc₀.₄O₁.₈ on InAs", "family": "amorphous insulators on silicon, germanium and other cubic channels", "design": {"channel": "InAs", "host": "Zr", "guest": "Sc", "share": 0.4, "nitrogen": 0}, "what": "one periodic stack of amorphous Zr₀.₆Sc₀.₄O₁.₈ and InAs(001), with two interfaces", "formula": "In48Sc22Zr33As40O111", "method": "A stack is periodic, with two abrupt interfaces on InAs(001), and has no native oxide, interlayer, hydrogen or fixed charge. Both of the channel's faces end in In. The insulator has just enough extra anions to take the electrons of the faces' cut bonds. The insulator was melted and quenched between the faces by the learned potential PET-MAD, with every mass set to 25 u, under restraints that keep the channel whole, its back bonds free of anions, the anions apart and the film unpolarised. Then r²SCAN relaxed it for up to about eight steps at one k-point, with the channel's inner planes held, and lined up the two sides by the potentials at their atoms. The insulator's edges are medians over 6 cells of the glass alone, which PET-MAD quenched and r²SCAN relaxed. They are from PBE0 with 1/ε∞ of exact exchange, in one snapshot of PET-MAD's zero-point and 300 K vibrations. The channel's edges are HSE06's at r²SCAN's lattice, with the valence edge raised as spin–orbit coupling raises r²SCAN's. The code is our DFT code, but for the channel's lattice and spin–orbit shift and the glass's ε∞, which are VASP's.", "check_against_measurements": {"summary": "This method failed its check, against internal photoemission from one group on 12 channels and photoemission from seven groups on silicon. Between channels, a change in the insulator's conduction edge over the channel's valence edge was 0.68 eV off (root mean square), where 0.5 was allowed and predicting no change gives 0.70. A change of insulator was 0.69 eV off for electrons, against 0.64, and 0.87 for holes, against 0.92. Without silica, both were about twice as far off as predicting no change. Against internal photoemission, the conduction edges of insulators other than silica lay 0.5 eV too low on silicon, on average, and 0.5 eV too high on germanium. Barriers for holes were 0.7 eV too high on average, and Al₂O₃'s and HfO₂'s on silicon 0.9 to 2.3 eV too high. Nine of the alloy channels weren't compared, SiGe among them. The channel's gap, which the barrier for electrons subtracts, is unchecked, as are the density, the permittivity and the bonds.", "properties": {}}, "caveats": ["The potential feels no long-range field, and it sets where the ions near the interface end up, and so the interface's dipole. Melting eight pairs again in r²SCAN moved their mean barriers by up to 0.7 eV, and the standard errors leave that out.", "A stack has a gap if r²SCAN gives it over 0.3 eV at its one k-point. The others are averaged in, and the mean is unsound if they are the majority.", "By our own rule, a cell is partly crystallised if its cations' strongest Bragg peak is over half a perfect crystal's. Glassy ones have 0.15 to 0.4 of it, and some lie between.", "The hybrid's gaps of these glasses can miss those of real films by about 2 eV either way. Silica's is 9.9 eV against a measured 8.9 (Afanas'ev and Stesmans, 2000)."], "this_stack": {"electron_barrier_ev": 3.236, "hole_barrier_ev": 2.221, "r2scan_gap_at_one_k_point_ev": 1.172}, "mean_of_all_stacks": {"electron_barrier_ev": 3.135, "hole_barrier_ev": 2.322, "percent_with_a_gap": 100.0}, "partly_crystallised": false, "strongest_bragg_peak_of_the_cations": 0.175, "mean_atom_of_the_channel_faces": {"bonds_to_insulator_anions": 2.188, "bonds_to_insulator_cations": 0.25, "bonds_along_the_face": 0.0, "share_with_under_four_bonds": 0.062}, "largest_force_left_ev_angstrom": 0.429, "quench_ps": 13.8, "structure_from_learned_potential": {"lattice_angstrom": [[12.219, 0.0, 0.0], [0.0, 12.219, 0.0], [0.0, 0.0, 32.847]], "sites_fractional": [["In", 0.1142, 0.9995, 0.4899], ["In", 0.2611, 0.2761, 0.4619], ["In", 0.9905, 0.5319, 0.4765], ["In", 0.283, 0.7744, 0.479], ["In", 0.5171, 0.9752, 0.4712], ["In", 0.7625, 0.2415, 0.448], ["In", 0.4581, 0.4883, 0.4758], ["In", 0.7578, 0.786, 0.4523], ["As", 0.1166, 0.3965, 0.4214], ["As", 0.3852, 0.1209, 0.4266], ["As", 0.1408, 0.8722, 0.4258], ["As", 0.3717, 0.6284, 0.4231], ["As", 0.6158, 0.3838, 0.4257], ["As", 0.8979, 0.1053, 0.4167], ["As", 0.6206, 0.8905, 0.4089], ["As", 0.8724, 0.6285, 0.419], ["In", 0.0041, 0.2553, 0.3729], ["In", 0.2556, 0.0029, 0.3752], ["In", 0.006, 0.7547, 0.3739], ["In", 0.2504, 0.5045, 0.3731], ["In", 0.5003, 0.2478, 0.3749], ["In", 0.7606, 0.0122, 0.368], ["In", 0.4951, 0.7446, 0.372], ["In", 0.7464, 0.498, 0.3728], ["As", 0.125, 0.125, 0.3255], ["As", 0.375, 0.375, 0.3255], ["As", 0.125, 0.625, 0.3255], ["As", 0.375, 0.875, 0.3255], ["As", 0.625, 0.125, 0.3255], ["As", 0.875, 0.375, 0.3255], ["As", 0.625, 0.625, 0.3255], ["As", 0.875, 0.875, 0.3255], ["In", 0.0, 0.0, 0.279], ["In", 0.25, 0.25, 0.279], ["In", 0.0, 0.5, 0.279], ["In", 0.25, 0.75, 0.279], ["In", 0.5, 0.0, 0.279], ["In", 0.75, 0.25, 0.279], ["In", 0.5, 0.5, 0.279], ["In", 0.75, 0.75, 0.279], ["As", 0.125, 0.375, 0.2325], ["As", 0.375, 0.125, 0.2325], ["As", 0.125, 0.875, 0.2325], ["As", 0.375, 0.625, 0.2325], ["As", 0.625, 0.375, 0.2325], ["As", 0.875, 0.125, 0.2325], ["As", 0.625, 0.875, 0.2325], ["As", 0.875, 0.625, 0.2325], ["In", 0.0, 0.25, 0.186], ["In", 0.25, 0.0, 0.186], ["In", 0.0, 0.75, 0.186], ["In", 0.25, 0.5, 0.186], ["In", 0.5, 0.25, 0.186], ["In", 0.75, 0.0, 0.186], ["In", 0.5, 0.75, 0.186], ["In", 0.75, 0.5, 0.186], ["As", 0.125, 0.125, 0.1395], ["As", 0.375, 0.375, 0.1395], ["As", 0.125, 0.625, 0.1395], ["As", 0.375, 0.875, 0.1395], ["As", 0.625, 0.125, 0.1395], ["As", 0.875, 0.375, 0.1395], ["As", 0.625, 0.625, 0.1395], ["As", 0.875, 0.875, 0.1395], ["In", 0.0023, 0.9993, 0.0929], ["In", 0.2466, 0.255, 0.0915], ["In", 0.9893, 0.5097, 0.0944], ["In", 0.2471, 0.7517, 0.0938], ["In", 0.4984, 0.0016, 0.0929], ["In", 0.7506, 0.2493, 0.0922], ["In", 0.5021, 0.4985, 0.0924], ["In", 0.7463, 0.7515, 0.0894], ["As", 0.1156, 0.3912, 0.0483], ["As", 0.373, 0.1276, 0.0429], ["As", 0.1247, 0.8738, 0.0449], ["As", 0.3711, 0.6243, 0.0473], ["As", 0.6279, 0.3754, 0.0429], ["As", 0.8839, 0.1305, 0.0459], ["As", 0.624, 0.8866, 0.0446], ["As", 0.8741, 0.622, 0.04], ["In", 0.9893, 0.2774, 0.0002], ["In", 0.2624, 0.9895, 0.9975], ["In", 0.9823, 0.7736, 0.9951], ["In", 0.2119, 0.5399, 0.0025], ["In", 0.5248, 0.2283, 0.999], ["In", 0.7672, 0.0059, 0.9973], ["In", 0.4756, 0.77, 0.005], ["In", 0.7695, 0.4754, 0.9928], ["O", 0.1303, 0.2367, 0.5656], ["O", 0.165, 0.9949, 0.6905], ["O", 0.25, 0.9192, 0.5174], ["O", 0.0111, 0.3531, 0.6406], ["O", 0.1598, 0.9694, 0.781], ["Zr", 0.7979, 0.8608, 0.9215], ["O", 0.0134, 0.1151, 0.8099], ["O", 0.273, 0.2335, 0.7297], ["O", 0.4699, 0.0216, 0.9033], ["O", 0.3598, 0.7478, 0.8983], ["O", 0.467, 0.5916, 0.529], ["O", 0.6429, 0.1804, 0.7114], ["O", 0.3088, 0.5754, 0.6199], ["Zr", 0.4125, 0.6802, 0.8422], ["Sc", 0.6924, 0.7722, 0.8407], ["O", 0.6511, 0.2906, 0.8932], ["O", 0.2189, 0.4173, 0.6915], ["O", 0.1385, 0.8186, 0.5845], ["O", 0.5174, 0.5457, 0.8625], ["Zr", 0.1417, 0.3482, 0.7464], ["O", 0.1378, 0.1709, 0.8785], ["Sc", 0.8143, 0.7639, 0.5451], ["O", 0.1536, 0.5028, 0.7751], ["O", 0.5852, 0.2021, 0.6092], ["Zr", 0.7097, 0.5397, 0.606], ["Sc", 0.5509, 0.1201, 0.6649], ["O", 0.3246, 0.3857, 0.8844], ["O", 0.0018, 0.4034, 0.5184], ["O", 0.5007, 0.9685, 0.6858], ["Zr", 0.1475, 0.0333, 0.8425], ["Zr", 0.3836, 0.1992, 0.7806], ["Zr", 0.3361, 0.9878, 0.6879], ["O", 0.889, 0.7127, 0.7247], ["Zr", 0.8145, 0.0298, 0.5218], ["O", 0.8415, 0.883, 0.4949], ["O", 0.2045, 0.895, 0.8687], ["Zr", 0.4845, 0.8601, 0.9145], ["O", 0.3832, 0.5588, 0.793], ["O", 0.311, 0.8813, 0.6376], ["O", 0.5499, 0.73, 0.9496], ["O", 0.534, 0.7996, 0.8585], ["Zr", 0.5363, 0.4741, 0.7953], ["O", 0.2297, 0.6733, 0.6852], ["Zr", 0.01, 0.5934, 0.7382], ["O", 0.2055, 0.661, 0.5227], ["Zr", 0.6422, 0.2502, 0.8316], ["Zr", 0.5408, 0.7469, 0.5427], ["O", 0.1245, 0.709, 0.7534], ["Sc", 0.1204, 0.9288, 0.6299], ["O", 0.6452, 0.3907, 0.575], ["O", 0.6246, 0.6377, 0.8035], ["O", 0.0153, 0.6001, 0.6759], ["Sc", 0.6078, 0.604, 0.9153], ["O", 0.0293, 0.2165, 0.7179], ["Sc", 0.1131, 0.8502, 0.7183], ["O", 0.8118, 0.9168, 0.5714], ["O", 0.0993, 0.5494, 0.5931], ["O", 0.9903, 0.0302, 0.6218], ["O", 0.1146, 0.3933, 0.8681], ["O", 0.6875, 0.4063, 0.8102], ["O", 0.8251, 0.8347, 0.9829], ["O", 0.4477, 0.8291, 0.4965], ["O", 0.9279, 0.2574, 0.5756], ["Sc", 0.0137, 0.086, 0.9233], ["O", 0.3808, 0.1279, 0.6567], ["O", 0.977, 0.94, 0.7346], ["O", 0.5201, 0.8975, 0.5709], ["Zr", 0.1911, 0.8238, 0.9233], ["O", 0.0009, 0.9919, 0.8728], ["Zr", 0.8517, 0.3813, 0.7898], ["Zr", 0.3144, 0.2867, 0.6733], ["Zr", 0.5761, 0.6251, 0.6849], ["O", 0.0345, 0.7848, 0.9349], ["O", 0.8136, 0.0053, 0.787], ["Zr", 0.8587, 0.0513, 0.8446], ["Sc", 0.035, 0.192, 0.6188], ["O", 0.8704, 0.3557, 0.9648], ["O", 0.7743, 0.212, 0.7952], ["O", 0.3096, 0.0894, 0.819], ["O", 0.8568, 0.1881, 0.6477], ["Sc", 0.8073, 0.3471, 0.9062], ["O", 0.1592, 0.9768, 0.9478], ["Zr", 0.0032, 0.2302, 0.5195], ["Zr", 0.6858, 0.0911, 0.76], ["O", 0.4863, 0.316, 0.6755], ["O", 0.4095, 0.0794, 0.5658], ["O", 0.759, 0.1144, 0.5758], ["Zr", 0.8242, 0.0067, 0.6237], ["Zr", 0.7638, 0.2777, 0.5999], ["Sc", 0.3225, 0.5984, 0.5604], ["O", 0.8679, 0.0142, 0.9415], ["O", 0.6828, 0.6773, 0.5749], ["O", 0.8738, 0.5438, 0.7751], ["O", 0.8414, 0.4481, 0.5927], ["O", 0.529, 0.7532, 0.6506], ["O", 0.6532, 0.0106, 0.6342], ["Sc", 0.3196, 0.9399, 0.7832], ["O", 0.1365, 0.1723, 0.4861], ["Sc", 0.1885, 0.3137, 0.9145], ["Zr", 0.9023, 0.7212, 0.6578], ["O", 0.9521, 0.6667, 0.5178], ["Zr", 0.2777, 0.1802, 0.5874], ["O", 0.4664, 0.5068, 0.9363], ["O", 0.2261, 0.6655, 0.9573], ["Sc", 0.5825, 0.0513, 0.5727], ["Zr", 0.7389, 0.6418, 0.7592], ["Zr", 0.337, 0.9185, 0.5719], ["Zr", 0.6026, 0.1031, 0.9153], ["Sc", 0.3604, 0.7188, 0.6466], ["O", 0.424, 0.6407, 0.7081], ["Sc", 0.0153, 0.2668, 0.8478], ["O", 0.2263, 0.4401, 0.9517], ["O", 0.7972, 0.9017, 0.8616], ["O", 0.7554, 0.6142, 0.6577], ["O", 0.9169, 0.7143, 0.5953], ["O", 0.4821, 0.242, 0.9371], ["O", 0.381, 0.0552, 0.746], ["Zr", 0.2292, 0.456, 0.8299], ["Zr", 0.0677, 0.6893, 0.5627], ["Sc", 0.8296, 0.8769, 0.7447], ["O", 0.5567, 0.521, 0.6342], ["Zr", 0.4837, 0.3754, 0.8992], ["O", 0.8758, 0.3763, 0.8529], ["Zr", 0.2982, 0.6798, 0.7454], ["O", 0.2615, 0.3187, 0.7977], ["Zr", 0.9168, 0.311, 0.6898], ["O", 0.5551, 0.138, 0.7948], ["O", 0.6497, 0.9324, 0.9284], ["O", 0.2713, 0.5923, 0.8615], ["Sc", 0.6304, 0.8752, 0.6747], ["O", 0.6371, 0.0377, 0.5121], ["O", 0.9826, 0.0567, 0.5251], ["O", 0.2958, 0.8481, 0.7279], ["O", 0.0823, 0.2225, 0.9526], ["O", 0.0066, 0.4299, 0.7214], ["O", 0.0118, 0.3291, 0.791], ["O", 0.6637, 0.7391, 0.7167], ["O", 0.6729, 0.7511, 0.5058], ["O", 0.9047, 0.188, 0.8861], ["O", 0.6241, 0.5171, 0.7344], ["O", 0.7834, 0.7771, 0.7905], ["O", 0.3703, 0.8755, 0.9675], ["Sc", 0.9943, 0.4193, 0.5837], ["O", 0.2168, 0.0294, 0.5925], ["O", 0.7126, 0.4874, 0.9326], ["O", 0.7959, 0.3476, 0.7302], ["Sc", 0.6285, 0.3483, 0.7116], ["O", 0.3505, 0.3772, 0.4999], ["O", 0.6476, 0.1224, 0.9748], ["Sc", 0.3113, 0.5609, 0.9207], ["O", 0.4935, 0.3317, 0.8368], ["O", 0.3545, 0.7752, 0.7966], ["Zr", 0.5243, 0.3585, 0.6165], ["O", 0.1934, 0.2135, 0.6405], ["O", 0.8371, 0.2043, 0.5031], ["O", 0.378, 0.7454, 0.5763], ["O", 0.6975, 0.9597, 0.7245], ["O", 0.6956, 0.1029, 0.8631], ["Sc", 0.0527, 0.0713, 0.7502], ["O", 0.8083, 0.8677, 0.6598], ["O", 0.7301, 0.7156, 0.8962], ["O", 0.7028, 0.3569, 0.6513], ["O", 0.503, 0.341, 0.7589], ["O", 0.0383, 0.8187, 0.6651], ["Sc", 0.1691, 0.5459, 0.6542], ["O", 0.3646, 0.3205, 0.6073]]}, "structure_after_r2scan": {"lattice_angstrom": [[12.219, 0.0, 0.0], [0.0, 12.219, 0.0], [0.0, 0.0, 32.847]], "sites_fractional": [["In", 0.1256, 0.9926, 0.4914], ["In", 0.2656, 0.2701, 0.462], ["In", 0.9995, 0.5215, 0.4777], ["In", 0.2894, 0.766, 0.4795], ["In", 0.5244, 0.9649, 0.4722], ["In", 0.7662, 0.2351, 0.4505], ["In", 0.464, 0.4825, 0.4746], ["In", 0.7632, 0.7789, 0.4522], ["As", 0.1208, 0.3921, 0.4217], ["As", 0.39, 0.1156, 0.427], ["As", 0.1456, 0.8671, 0.426], ["As", 0.3762, 0.6246, 0.4228], ["As", 0.6219, 0.3789, 0.4263], ["As", 0.901, 0.1025, 0.4168], ["As", 0.6265, 0.8866, 0.4087], ["As", 0.8786, 0.6213, 0.4199], ["In", 0.0032, 0.2544, 0.3736], ["In", 0.2556, 0.0019, 0.3762], ["In", 0.0066, 0.7542, 0.3752], ["In", 0.2511, 0.5045, 0.3735], ["In", 0.501, 0.2467, 0.3755], ["In", 0.7617, 0.0133, 0.3683], ["In", 0.4964, 0.7447, 0.3726], ["In", 0.7481, 0.4986, 0.3733], ["As", 0.125, 0.125, 0.3255], ["As", 0.375, 0.375, 0.3255], ["As", 0.125, 0.625, 0.3255], ["As", 0.375, 0.875, 0.3255], ["As", 0.625, 0.125, 0.3255], ["As", 0.875, 0.375, 0.3255], ["As", 0.625, 0.625, 0.3255], ["As", 0.875, 0.875, 0.3255], ["In", 0.0, 0.0, 0.279], ["In", 0.25, 0.25, 0.279], ["In", 0.0, 0.5, 0.279], ["In", 0.25, 0.75, 0.279], ["In", 0.5, 0.0, 0.279], ["In", 0.75, 0.25, 0.279], ["In", 0.5, 0.5, 0.279], ["In", 0.75, 0.75, 0.279], ["As", 0.125, 0.375, 0.2325], ["As", 0.375, 0.125, 0.2325], ["As", 0.125, 0.875, 0.2325], ["As", 0.375, 0.625, 0.2325], ["As", 0.625, 0.375, 0.2325], ["As", 0.875, 0.125, 0.2325], ["As", 0.625, 0.875, 0.2325], ["As", 0.875, 0.625, 0.2325], ["In", 0.0, 0.25, 0.186], ["In", 0.25, 0.0, 0.186], ["In", 0.0, 0.75, 0.186], ["In", 0.25, 0.5, 0.186], ["In", 0.5, 0.25, 0.186], ["In", 0.75, 0.0, 0.186], ["In", 0.5, 0.75, 0.186], ["In", 0.75, 0.5, 0.186], ["As", 0.125, 0.125, 0.1395], ["As", 0.375, 0.375, 0.1395], ["As", 0.125, 0.625, 0.1395], ["As", 0.375, 0.875, 0.1395], ["As", 0.625, 0.125, 0.1395], ["As", 0.875, 0.375, 0.1395], ["As", 0.625, 0.625, 0.1395], ["As", 0.875, 0.875, 0.1395], ["In", 0.9961, 0.0048, 0.0912], ["In", 0.2477, 0.2524, 0.091], ["In", 0.9915, 0.5069, 0.0943], ["In", 0.2464, 0.7511, 0.0931], ["In", 0.4981, 0.0025, 0.0922], ["In", 0.7512, 0.2467, 0.0908], ["In", 0.5002, 0.4979, 0.0924], ["In", 0.7518, 0.7484, 0.0911], ["As", 0.1127, 0.3853, 0.0479], ["As", 0.37, 0.123, 0.0414], ["As", 0.118, 0.8708, 0.0441], ["As", 0.366, 0.6185, 0.0468], ["As", 0.6237, 0.3752, 0.0426], ["As", 0.866, 0.1177, 0.0421], ["As", 0.63, 0.8811, 0.0476], ["As", 0.8732, 0.6192, 0.04], ["In", 0.9755, 0.2725, 0.0026], ["In", 0.2729, 0.9646, 0.9988], ["In", 0.975, 0.7697, 0.994], ["In", 0.202, 0.5391, 0.0021], ["In", 0.5173, 0.2308, 0.9973], ["In", 0.7407, 0.9855, 0.9885], ["In", 0.4951, 0.7535, 0.0096], ["In", 0.762, 0.478, 0.9928], ["O", 0.1335, 0.2268, 0.569], ["O", 0.1709, 0.9809, 0.6824], ["O", 0.2624, 0.9113, 0.5169], ["O", 0.0032, 0.3421, 0.6421], ["O", 0.1382, 0.9802, 0.7806], ["Zr", 0.8512, 0.8499, 0.9154], ["O", 0.9971, 0.1178, 0.8178], ["O", 0.2724, 0.2375, 0.7307], ["O", 0.4545, 0.006, 0.9014], ["O", 0.345, 0.7545, 0.8986], ["O", 0.4727, 0.5817, 0.5282], ["O", 0.6417, 0.1796, 0.7102], ["O", 0.3213, 0.566, 0.6192], ["Zr", 0.4026, 0.6787, 0.8425], ["Sc", 0.6944, 0.7734, 0.8424], ["O", 0.6409, 0.3027, 0.8919], ["O", 0.2112, 0.4147, 0.6914], ["O", 0.1506, 0.8038, 0.5833], ["O", 0.5064, 0.5327, 0.8576], ["Zr", 0.1264, 0.3372, 0.7461], ["O", 0.1238, 0.1668, 0.8816], ["Sc", 0.8194, 0.7543, 0.5453], ["O", 0.1361, 0.4931, 0.7763], ["O", 0.5937, 0.2026, 0.611], ["Zr", 0.7226, 0.5299, 0.6063], ["Sc", 0.5505, 0.1173, 0.664], ["O", 0.3111, 0.3841, 0.8846], ["O", 0.0124, 0.3904, 0.5189], ["O", 0.5007, 0.967, 0.6857], ["Zr", 0.1318, 0.0328, 0.8432], ["Zr", 0.3745, 0.1986, 0.7827], ["Zr", 0.3364, 0.9853, 0.6882], ["O", 0.8931, 0.7066, 0.7253], ["Zr", 0.8209, 0.0195, 0.5229], ["O", 0.847, 0.8743, 0.4951], ["O", 0.1802, 0.8844, 0.8617], ["Zr", 0.4843, 0.853, 0.9204], ["O", 0.3842, 0.572, 0.7886], ["O", 0.3282, 0.8756, 0.6363], ["O", 0.5558, 0.7157, 0.952], ["O", 0.5399, 0.7614, 0.8687], ["Zr", 0.5334, 0.4808, 0.7953], ["O", 0.2435, 0.6733, 0.6827], ["Zr", 0.013, 0.5862, 0.7386], ["O", 0.2103, 0.6497, 0.5215], ["Zr", 0.6332, 0.2496, 0.8322], ["Zr", 0.5475, 0.736, 0.5419], ["O", 0.1331, 0.7027, 0.7497], ["Sc", 0.1227, 0.917, 0.627], ["O", 0.6522, 0.3844, 0.5775], ["O", 0.6296, 0.6347, 0.8049], ["O", 0.0226, 0.5934, 0.6767], ["Sc", 0.609, 0.612, 0.9111], ["O", 0.0135, 0.2075, 0.7227], ["Sc", 0.1109, 0.8547, 0.7174], ["O", 0.8136, 0.9072, 0.5718], ["O", 0.108, 0.5394, 0.5932], ["O", 0.9939, 0.0185, 0.6185], ["O", 0.1028, 0.391, 0.8719], ["O", 0.6802, 0.4013, 0.8088], ["O", 0.8192, 0.8216, 0.9758], ["O", 0.4574, 0.8154, 0.4941], ["O", 0.9326, 0.2454, 0.5771], ["Sc", 0.992, 0.0962, 0.9233], ["O", 0.3796, 0.127, 0.6561], ["O", 0.9709, 0.9338, 0.7284], ["O", 0.5271, 0.8903, 0.5683], ["Zr", 0.1798, 0.8086, 0.9155], ["O", 0.9804, 0.9849, 0.8764], ["Zr", 0.8469, 0.38, 0.7904], ["Zr", 0.3126, 0.2877, 0.6748], ["Zr", 0.5887, 0.6239, 0.6839], ["O", 0.0067, 0.7857, 0.9288], ["O", 0.8337, 0.0144, 0.7813], ["Zr", 0.842, 0.0583, 0.8449], ["Sc", 0.0359, 0.1813, 0.6226], ["O", 0.8621, 0.3568, 0.966], ["O", 0.7737, 0.2029, 0.8016], ["O", 0.2955, 0.089, 0.8202], ["O", 0.8604, 0.1669, 0.649], ["Sc", 0.7943, 0.3533, 0.9078], ["O", 0.1835, 0.9436, 0.946], ["Zr", 0.0117, 0.219, 0.5219], ["Zr", 0.6865, 0.0947, 0.7585], ["O", 0.4897, 0.3119, 0.6741], ["O", 0.4181, 0.0738, 0.5694], ["O", 0.763, 0.1057, 0.5763], ["Zr", 0.8288, 0.0006, 0.6247], ["Zr", 0.772, 0.2704, 0.5995], ["Sc", 0.3276, 0.5886, 0.5594], ["O", 0.8638, 0.0074, 0.9428], ["O", 0.6876, 0.6649, 0.5744], ["O", 0.8733, 0.541, 0.7768], ["O", 0.8511, 0.4441, 0.5868], ["O", 0.5437, 0.7479, 0.6474], ["O", 0.6538, 0.0045, 0.6339], ["Sc", 0.303, 0.9442, 0.7846], ["O", 0.1454, 0.1653, 0.4876], ["Sc", 0.1808, 0.3068, 0.9171], ["Zr", 0.9085, 0.715, 0.6584], ["O", 0.9583, 0.6555, 0.5175], ["Zr", 0.2825, 0.1688, 0.5913], ["O", 0.4576, 0.5081, 0.9318], ["O", 0.2038, 0.659, 0.9538], ["Sc", 0.5891, 0.0437, 0.573], ["Zr", 0.743, 0.6417, 0.7609], ["Zr", 0.3471, 0.91, 0.5728], ["Zr", 0.5838, 0.0923, 0.9158], ["Sc", 0.3732, 0.7131, 0.6443], ["O", 0.4357, 0.651, 0.7062], ["Sc", 0.0014, 0.2694, 0.8513], ["O", 0.221, 0.4333, 0.9536], ["O", 0.7825, 0.9085, 0.8609], ["O", 0.764, 0.6096, 0.6576], ["O", 0.9234, 0.7069, 0.5956], ["O", 0.4701, 0.2387, 0.935], ["O", 0.3712, 0.0558, 0.7473], ["Zr", 0.2103, 0.4488, 0.8308], ["Zr", 0.073, 0.6778, 0.5626], ["Sc", 0.8255, 0.8705, 0.7403], ["O", 0.5727, 0.5045, 0.6384], ["Zr", 0.4741, 0.3735, 0.8966], ["O", 0.8654, 0.3766, 0.8542], ["Zr", 0.3071, 0.6879, 0.7434], ["O", 0.2497, 0.315, 0.7991], ["Zr", 0.896, 0.3078, 0.6882], ["O", 0.5534, 0.1387, 0.792], ["O", 0.6349, 0.9376, 0.9337], ["O", 0.2641, 0.5878, 0.8599], ["Sc", 0.6308, 0.8739, 0.6744], ["O", 0.6443, 0.0315, 0.5118], ["O", 0.9891, 0.0457, 0.5247], ["O", 0.2922, 0.8542, 0.7297], ["O", 0.071, 0.2204, 0.9548], ["O", 0.9904, 0.4205, 0.7225], ["O", 0.0062, 0.3245, 0.7944], ["O", 0.6726, 0.7392, 0.7166], ["O", 0.6798, 0.7412, 0.5052], ["O", 0.8885, 0.188, 0.889], ["O", 0.6272, 0.5187, 0.7347], ["O", 0.7819, 0.7813, 0.7902], ["O", 0.4022, 0.8704, 0.976], ["Sc", 0.0041, 0.4072, 0.5846], ["O", 0.2212, 0.0187, 0.5911], ["O", 0.7099, 0.4939, 0.9322], ["O", 0.7841, 0.3336, 0.7349], ["Sc", 0.6187, 0.3493, 0.7149], ["O", 0.3549, 0.3741, 0.4984], ["O", 0.6389, 0.1285, 0.9734], ["Sc", 0.3007, 0.5496, 0.9198], ["O", 0.4789, 0.3188, 0.8348], ["O", 0.3568, 0.7848, 0.7993], ["Zr", 0.5212, 0.3538, 0.615], ["O", 0.194, 0.2096, 0.6436], ["O", 0.844, 0.1961, 0.5044], ["O", 0.3857, 0.7363, 0.5748], ["O", 0.6899, 0.9581, 0.7269], ["O", 0.6784, 0.1035, 0.8645], ["Sc", 1.0, 0.0683, 0.7582], ["O", 0.8117, 0.8641, 0.6631], ["O", 0.7518, 0.7148, 0.894], ["O", 0.751, 0.3533, 0.6535], ["O", 0.499, 0.3471, 0.7574], ["O", 0.0436, 0.8091, 0.664], ["Sc", 0.1782, 0.5463, 0.6538], ["O", 0.3639, 0.3174, 0.6063]]}, "definitions": "The barrier for holes is the channel's valence edge less the insulator's, and that for electrons is the insulator's conduction edge less the channel's. By our own rule, the glass's valence edge passes over one filled level for every 20 anions, which in oxides usually puts it 0.2 to 0.7 eV under the highest, and with nitrogen can put it further. Its conduction edge passes over up to as many empty levels that are spread over fewer than ten atoms.", "run_times": ["r²SCAN and HSE06 on the channel's crystal in our DFT code (8 atoms): 52 s on 16 vCPUs (AMD EPYC).", "melt, quench and vibrations of the glass with PET-MAD, 6 runs (98 atoms): 1,811 to 2,428 s each on 4 vCPUs (AMD EPYC).", "r²SCAN relaxation of the glass in our DFT code, 6 runs (98 atoms): 125 to 551 s each on 16 vCPUs (AMD EPYC, Intel Xeon).", "levels of the glass in our DFT code, once with HSE06 and twice with dielectric-dependent PBE0, 6 runs (98 atoms): 196 to 336 s each on 16 vCPUs (AMD EPYC, Intel Xeon).", "melt and quench of the insulator on the channel with PET-MAD, 10 runs (254 atoms): 724 to 1,426 s each on 16 vCPUs (AMD EPYC, Intel Xeon).", "r²SCAN relaxation of the stack in our DFT code, 10 runs (254 atoms): 342 to 1,064 s each on 16 vCPUs (AMD EPYC, Intel Xeon)."]}